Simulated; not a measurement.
{"formula": "Ca2NiIr3As4", "space_group": "P-4m2", "property": "optical response and colour of a metal", "method": {"name": "r²SCAN", "program": "dft", "known_error": "In our tests on 21 metals, its reflectance near 633 nm missed the measured one by 4 percentage points in the median, but by 19 to 28 in copper, TiN and AuAl₂, and in an earlier test by 38 in VN."}, "notes": ["The spectrum is that of independent particles, without local fields or spin–orbit coupling. The free electrons' damping isn't calculated, but taken as 0.1 eV. The transitions between bands are smeared by 0.1 eV, and their lifetimes, which would smooth peaks and dips, are left out.", "A reflectance is a flat surface's at normal incidence, and the colour is that of its mirror reflection in daylight. They and ε are means over polarisations. The film is free-standing and has that mean ε, and the sunlight is AM1.5G. The sphere is far smaller than the wavelength, and a value for a range is a mean over photon energy.", "The lowest plasmon is taken as the first energy at which ε₁ rises through zero with an ε₂ under 2, or under 5 if that zero is sharp. The strongest peak of energy loss can lie far higher. Over 8 eV ε₁ often grazes zero, so the plasmon can be many eV wide, and another zero could have counted. Its energy hasn't been tested against measurement."], "structure": {"cell": {"a": 4.289, "c": 9.71}, "sites": [["Ca", "2g", 0, 0.5, 0.2532], ["Ni", "1a", 0, 0, 0], ["Ir", "1b", 0.5, 0.5, 0], ["Ir", "2g", 0, 0.5, 0.6202], ["As", "1c", 0.5, 0.5, 0.5], ["As", "1d", 0, 0, 0.5], ["As", "2g", 0, 0.5, 0.8714]], "relaxed_in": "r²SCAN", "starting_structure": "a calculated one from the Alexandria database"}, "values": {"unscreened_plasma_energy_of_free_electrons_eV": 3.92, "least_unscreened_plasma_energy_over_polarisations_eV": 2.15, "polarisation_of_plasmon_and_onset": "across c", "lowest_plasmon_eV": 19.1, "interband_onset_eV": null, "reflectance_percent": {"450 nm": 39, "550 nm": 44, "633 nm": 52, "650 nm": 53}, "permittivity_at_633_nm": {"ε1": -3.8, "ε2": 11}, "interband_ε2": {"0.5 eV": 66, "0.75 eV": 51, "1 eV": 26, "1.25 eV": 29, "1.5 eV": 20, "2 eV": 10, "3 eV": 7.8, "5 eV": 6.8}, "plasmonic_quality_−ε1/ε2_at_633_nm": 0.35, "colour_CIELAB": {"L*": 73, "a*": 4, "b*": 7, "C*": 8}, "sunlight_absorbed_by_an_opaque_piece_percent": 43, "daylight_through_a_10_nm_film_percent": 41, "width_of_hyperbolic_range_eV": 0.0, "absorption_of_a_small_sphere_in_water_um2_per_um3": {"400 to 700 nm": 24, "700 to 1350 nm": 6.6}, "mean_interband_ε2_from_800_to_2500_nm": 37}, "ground_state": {"method": "r²SCAN", "program": "dft", "energy_above_hull_meV_per_atom": 93, "magnetic_order": "none"}, "notes_on_the_results": {"notes": ["The free electrons' plasma energy is 3.92 eV (4.6 across c and 2.1 along c). The plasmon is given for light polarised across c, where the crystal conducts best. That polarisation's ε₁ first rises through zero at 2.19 eV, but with an ε₂ of 9.6 that is too damped to count as a plasmon. The lowest zero that is sharp, or has little loss, is the plasmon at 19.10 eV.", "Up to 8 eV, the mean ε₂ of the transitions between bands has a local peak of 9.1 at 6.9 eV. For light polarised across c, the ε₂ of the transitions between bands is already over 1 at 0.3 eV, the lowest energy that is looked at, so no onset is given. A clear window, in which it stays under 1 just above the plasmon, is looked for only where the plasmon lies under 5 eV.", "At 633 nm, by axis, ε is −1.9 + 11i across c and −7.6 + 12i along c. Depending on the polarisation, it reflects 47% across c and 62% along c, a contrast of 14 points by the unrounded values.", "The absorption of a small sphere of it in water has no strong, clear peak between 0.5 and 5 eV. The sphere's plasmon needs ε₁ near −3.5 and a small ε₂.", "From 6.93 eV to 8 eV, the highest that is looked at, ε₁ is negative for one polarisation and positive for another, and that is the widest of several such stretches. But to count as hyperbolic it has to be larger in size than ε₂ in both, and no such range is 0.05 eV wide. Within that stretch it comes nearest at 7.99 eV, where ε is −2.3 + 7.6i across c and 1.3 + 6.7i along c."]}, "run_times": {"this_property": ["r²SCAN single point with independent-particle optics (10 atoms, 300 k-points, 75-point k-mesh for the optics, 160 bands, k·p interpolation between the k-points): 87 s on 4 vCPUs (Intel Xeon)."]}}